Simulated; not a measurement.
{"formula": "Rb2KGaSb2", "space_group": "Ibam", "property": "electric field gradients and quadrupole couplings", "method": {"name": "r²SCAN+rVV10", "program": "dft", "known_error": "In our tests on 74 crystals, 83 quadrupole couplings of various elements lay typically 10% from the measured ones, and within 25% four times in five, though small ones can be far off."}, "notes": ["The gradients are for atoms at rest. Vzz is the tensor's principal value of largest size. A coupling is the size of eQVzz/h, for the isotope's tabulated quadrupole moment Q (Stone, IAEA, INDC(NDS)-0833, 2021).", "Spin–orbit coupling is left out, which can move the gradients at and beside Sb. In our tests it moved some heavy elements' by next to nothing, and Bi's in Bi₂Se₃ by over half.", "The remaining notes are on the crystal's structure and ground state.", "Without spin–orbit coupling, a narrow gap in r²SCAN+rVV10 of a compound of Sb, Te, Hg or Tl can be too wide as well as too narrow."], "caution": "Some of these results are doubtful; see the notes after them.", "structure": {"cell": {"a": 8.161, "b": 15.448, "c": 7.308}, "sites": [["Rb", "8j", 0.2238, 0.3294, 0], ["K", "4a", 0, 0, 0.25], ["Ga", "4b", 0.5, 0, 0.25], ["Sb", "8j", 0.1847, 0.5912, 0]], "relaxed_in": "r²SCAN+rVV10", "starting_structure": "a calculated one from the Open Quantum Materials Database"}, "values": {"sites": {"Rb": {"Vzz_1e21_V_per_m2": -5.1, "asymmetry": 0.39, "isotope": "87Rb", "quadrupole_coupling_size_MHz": 16.5, "highest_NQR_line_MHz": 8.44}, "K": {"Vzz_1e21_V_per_m2": 2.47, "asymmetry": 0.97, "isotope": "39K", "quadrupole_coupling_size_MHz": 3.6, "highest_NQR_line_MHz": 2.07}, "Ga": {"Vzz_1e21_V_per_m2": 0.56, "asymmetry": 0.82, "isotope": "69Ga", "quadrupole_coupling_size_MHz": 2.33, "highest_NQR_line_MHz": 1.29}, "Sb": {"Vzz_1e21_V_per_m2": -26.2, "asymmetry": 0.34, "Vzz_axis": "at 90° to its shortest bond (to Ga)", "isotope": "121Sb", "quadrupole_coupling_size_MHz": 344, "highest_NQR_line_MHz": 101}}}, "ground_state": {"method": "r²SCAN+rVV10", "program": "dft", "energy_above_hull_meV_per_atom": 10, "magnetic_order": "none"}, "notes_on_the_results": {"notes": ["By Löwdin's projections, Sb's p orbital along the axis of Vzz holds 1.67 electrons, and the two across it 1.26 each on average. These counts move charge from anions to cations, so they compare only between sites with like neighbours, and to about 0.03 electron. In our tests such counts followed large changes of a gradient, but not always those of about 10%.", "Where the asymmetry is near 1, Vzz's sign and axis say little."]}, "run_times": {"this_property": ["r²SCAN+rVV10 single point with electric field gradients (12 atoms, 96 k-points): 54 s on 4 vCPUs (Intel Xeon).", "r²SCAN+rVV10 single point (12 atoms, 96 k-points): 69 s on 4 vCPUs (Intel Xeon).", "Together these used 8.2 vCPU-minutes."]}}